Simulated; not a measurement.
{"formula": "Rh3Bi", "space_group": "Pm-3m", "property": "optical response and colour of a metal", "method": {"name": "r²SCAN", "program": "dft", "known_error": "In our tests on 21 metals, its reflectance near 633 nm missed the measured one by 4 percentage points in the median, but by 19 to 28 in copper, TiN and AuAl₂, and in an earlier test by 38 in VN."}, "notes": ["The spectrum is that of independent particles, without local fields or spin–orbit coupling. The free electrons' damping isn't calculated, but taken as 0.1 eV. The transitions between bands are smeared by 0.1 eV, and their lifetimes, which would smooth peaks and dips, are left out.", "A reflectance is a flat surface's at normal incidence, and the colour is that of its mirror reflection in daylight. They and ε are means over polarisations. The film is free-standing and has that mean ε, and the sunlight is AM1.5G. The sphere is far smaller than the wavelength, and a value for a range is a mean over photon energy.", "The lowest plasmon is taken as the first energy at which ε₁ rises through zero with an ε₂ under 2, or under 5 if that zero is sharp. The strongest peak of energy loss can lie far higher. Over 8 eV ε₁ often grazes zero, so the plasmon can be many eV wide, and another zero could have counted. Its energy hasn't been tested against measurement."], "structure": {"cell": {"a": 4.001}, "sites": [["Rh", "3c", 0, 0.5, 0.5], ["Bi", "1a", 0, 0, 0]], "relaxed_in": "r²SCAN", "starting_structure": "a calculated one from the Alexandria database"}, "values": {"unscreened_plasma_energy_of_free_electrons_eV": 3.34, "lowest_plasmon_eV": 17.4, "interband_onset_eV": null, "reflectance_percent": {"450 nm": 70, "550 nm": 73, "633 nm": 66, "650 nm": 65}, "permittivity_at_633_nm": {"ε1": 20, "ε2": 58}, "interband_ε2": {"0.5 eV": 18, "0.75 eV": 24, "1 eV": 36, "1.25 eV": 49, "1.5 eV": 37, "2 eV": 59, "3 eV": 19, "5 eV": 8.3}, "colour_CIELAB": {"L*": 88, "a*": -5, "b*": 1, "C*": 5}, "sunlight_absorbed_by_an_opaque_piece_percent": 36, "daylight_through_a_10_nm_film_percent": 6, "absorption_of_a_small_sphere_in_water_um2_per_um3": {"400 to 700 nm": 7.3, "700 to 1350 nm": 2.2}, "mean_interband_ε2_from_800_to_2500_nm": 34}, "ground_state": {"method": "r²SCAN", "program": "dft", "energy_above_hull_meV_per_atom": 89, "magnetic_order": "none"}, "notes_on_the_results": {"notes": ["The mean ε₁ first rises through zero at 0.43 eV, but with an ε₂ of 30 that is too damped to count as a plasmon. The lowest zero that is sharp, or has little loss, is the plasmon at 17.40 eV.", "Up to 8 eV, the mean ε₂ of the transitions between bands has local peaks of 50 at 1.3 eV and 62 at 2.1 eV. It is already over 1 at 0.3 eV, the lowest energy that is looked at, so no onset is given. A clear window, in which it stays under 1 just above the plasmon, is looked for only where the plasmon lies under 5 eV.", "The absorption of a small sphere of it in water has no strong, clear peak between 0.5 and 5 eV, but rises to 65 μm² per μm³ by 5 eV. The sphere's plasmon needs ε₁ near −3.5 and a small ε₂."]}, "run_times": {"this_property": ["r²SCAN single point with independent-particle optics (4 atoms, 11×11×11 k-mesh, 69 bands, k·p interpolation between the k-points): 22 s on 4 vCPUs (AMD EPYC)."]}}